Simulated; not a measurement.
{"molecule": "Co2(CO)8", "what": "How dicobalt octacarbonyl ionises, takes up an electron and breaks into ions, in the gas", "formula": "C8Co2O8", "ligands": {"CO": "carbonyl"}, "about": "Each species is calculated as one molecule in vacuum, in its lowest form found. Molecules are chosen to fill series, and some have never been made.", "method": {"program": "PySCF 2.15.1, with density fitting. Our own code converges most of its orbitals, by direct minimisation, moves the atoms, and does some of its sums in a faster order.", "structures": "Relaxed in ωB97X-D3(BJ) and def2-TZVP (def2-SVP on C and H past 12 atoms), with core potentials beyond Kr, and with diffuse s and p functions for an anion. Differences of its forces gave the harmonic vibrations. Hirshfeld's charges and spins rest on spherical, spin-restricted Hartree–Fock atoms in their ground configurations, with fractional fillings.", "search": "A neutral's shapes, conformers and spins were searched with the learned potential OrbMol-v2, and then with DFT. Each ion was relaxed in its likely spins, first in def2-SVP, from the neutral's structure, from forms that the potential proposed and, with up to 8 atoms, from stretched and bent ones. It's the lowest form that any start reached, even if its bonds changed. Other isomers weren't searched for, and may lie lower.", "energies": "Differences of single points on those structures, with all electrons and scalar relativity (X2C), in x2c-TZVPPall with diffuse s, p and d functions (on H, x2c-TZVPall with a diffuse s). Each electronic state is the lowest found in ωB97X-D3(BJ), and the other methods start from it. Open shells are unrestricted, and so is a singlet where that was found to lower it. The main method is ωB97M-V, whose VV10 term is added after convergence, and B2GP-PLYP is a double hybrid. Each species has the spin that is lowest in ωB97M-V, unless all three other functionals put another lower. PBE0, and r²SCAN more so, tend to spread a hole or an extra electron too widely, which makes such ions too stable. An anion counts only if it holds its electron, in ωB97M-V and at its own structure, since the energy of one that doesn't depends on the basis.", "shared_terms": "Every method's value includes the same spin–orbit shift, from two-component X2C with Boettger's screening, in a split-valence basis, with 30% exact and 70% non-collinear Slater exchange, whose spin part is scaled where a transition metal's spin would otherwise change. In tests that scaling itself lowered a state by up to 0.14 eV (2% of an ionisation energy), and which states had it isn't recorded. The shift can also miss much of a degenerate level's lowering, which matters most in small radicals of heavy metals. Adiabatic values and thresholds are for 0 K, with the same unscaled zero-point energies. Vertical ones have none. An affinity is positive where the anion lies below the neutral.", "neutrals_whose_search_was_refined_in_PBE0-D3(BJ)_in_dft": ["Co2(CO)8", "Co(CO)4"]}, "checks_against_measurements": ["On 24 measured vertical ionisation energies of transition metals' compounds (d⁰ and d¹⁰ halides and oxides, metallocenes and two carbonyls), ωB97M-V is off by a mean of 0.22 eV (2.3%), which passes the limit of 5% that was set beforehand, as do its trends. Its mean signed error is -0.7%, and its largest is 0.64 eV. Its differences between related molecules are 32% off, and 27 of the 30 that are clearly not zero have the right sign. The other methods' mean errors are PBE0-D3(BJ) 3.5% on 24, r²SCAN-D4 4.2% on 24, B2GP-PLYP-D3(BJ) 4.2% on 24, CCSD(T) 1.6% on 16.", "On 23 measured adiabatic ionisation energies of transition metals' compounds (small oxides, carbonyls, Cp compounds and three monofluorides), ωB97M-V is off by a mean of 0.22 eV (2.9%), which passes the limit of 5% that was set beforehand, as do its trends. It had no case like this one, so this counts as unchecked.", "On 36 measured adiabatic electron affinities of transition metals' compounds (mostly oxides and carbonyls, with only two halides), ωB97M-V is off by a mean of 0.20 eV (9.8%), which passes the limit of 12% that was set beforehand, as do its trends. It had no case like this one, so this counts as unchecked.", "On 14 measured vertical detachment energies (two thirds of them of metal halides' closed-shell anions), ωB97M-V is off by a mean of 0.13 eV (2.7%), but that is too few to judge. It gave no value for 1 more. Its mean signed error is -2.0%, and its largest is 0.22 eV. Its differences between related molecules are 17% off, and 5 of the 5 that are clearly not zero have the right sign. The other methods' mean errors are PBE0-D3(BJ) 11.1% on 14, r²SCAN-D4 15.0% on 14, B2GP-PLYP-D3(BJ) 5.4% on 14, CCSD(T) 1.2% on 14.", "On 16 measured thresholds of dissociative ionisation (of halomethanes, three hydrides and three carbonyls), ωB97M-V is off by a mean of 0.25 eV (2.1%), which passes the limit of 3% that was set beforehand, as do its trends. It had no case like this one, so this counts as unchecked.", "Vertical affinities and the other thresholds have no check of their own."], "check_of_the_search": "120 of these molecules, of up to 25 atoms, were drawn at random and calculated again from other starts, with twice the search. Of 63 main-group ones, 59 kept their ionisation energies and adiabatic affinity within 0.05 eV (about 0.5% of an ionisation energy), and in 1 a value changed by over 0.2 eV or only one search found the ion. Of 57 with a transition metal, 54 kept their ionisation energies and adiabatic affinity within 0.05 eV (about 0.5% of an ionisation energy), and in none a value changed by over 0.2 eV or only one search found the ion.", "check_in_a_second_code": "Psi4 1.11 repeated ωB97M-V's single points for 56 small molecules drawn at random, from its own first guess and with no search for the electronic state. Of 99 adiabatic ionisation energies and affinities, 88 agree within 0.02 eV (about 0.2% of an ionisation energy, or 1% of an affinity), and 9 differ by over 0.1 eV. In 8 of those Psi4's total energies are the higher, as they would be if it stopped in a higher state. The median difference is 0.3 meV. ", "doubts": ["Some of these results are doubtful; see the notes after them."], "ionisation": {"vertical_ionisation_energy": {"eV": {"ωB97M-V": 7.61, "PBE0-D3(BJ)": 7.81, "r²SCAN-D4": 8.19, "B2GP-PLYP-D3(BJ)": 9.72}, "agreement": "They agree on its sign, and span 2.11 eV (28% of ωB97M-V's).", "of_which_eV": {"spin–orbit": 0.0}}, "adiabatic_ionisation_energy": {"the_ion_is": "rearranged", "eV": {"ωB97M-V": 6.94, "PBE0-D3(BJ)": 7.33, "r²SCAN-D4": 7.91, "B2GP-PLYP-D3(BJ)": 10.32}, "agreement": "They agree on its sign, and span 3.38 eV (49% of ωB97M-V's).", "of_which_eV": {"zero-point": -0.04, "spin–orbit": 0.0}}, "the_ion's_relaxation_from_the_neutral's_structure_in_ωB97M-V_eV": -0.62, "the_orbital_that_is_emptied_in_ωB97M-V": {"percent_on": {"Co 3d": 70, "C 2p": 13, "O 2p": 9, "C 2s": 5}, "rms_radius_Å": 1.4, "without_that_electron_it_is_a": "doublet"}, "notes": ["Co2(CO)8⁺ has 1 bridging ligand, where the neutral has none.", "A spectrum is unlikely to show the adiabatic value, since that form is so unlike the neutral, and a barrier may lie between them."]}, "attachment": {"vertical_electron_affinity": {"eV": {"ωB97M-V": 1.23, "PBE0-D3(BJ)": 1.44, "r²SCAN-D4": 1.54, "B2GP-PLYP-D3(BJ)": -0.6}, "agreement": "They disagree on its sign, and span 2.14 eV (174% of ωB97M-V's).", "of_which_eV": {"spin–orbit": 0.0}}, "adiabatic_electron_affinity": {"eV": {"ωB97M-V": 2.01, "PBE0-D3(BJ)": 2.19, "r²SCAN-D4": 2.42, "B2GP-PLYP-D3(BJ)": 0.06}, "agreement": "They agree on its sign, and span 2.36 eV (117% of ωB97M-V's).", "of_which_eV": {"zero-point": 0.1, "spin–orbit": 0.0}}, "anion's_vertical_detachment_energy": {"eV": {"ωB97M-V": 2.63, "PBE0-D3(BJ)": 2.81, "r²SCAN-D4": 2.86, "B2GP-PLYP-D3(BJ)": 2.62}, "agreement": "They agree on its sign, and span 0.24 eV (9% of ωB97M-V's).", "of_which_eV": {"spin–orbit": 0.0}}, "the_ion's_relaxation_from_the_neutral's_structure_in_ωB97M-V_eV": -0.68, "the_extra_electron's_orbital_in_the_relaxed_anion_in_ωB97M-V": {"percent_on": {"Co 3d": 62, "C 2s": 17, "C 2p": 12, "O 2p": 6}, "rms_radius_Å": 1.7, "note": "One of the two states is a broken-symmetry singlet, which can make this orbital too local.", "without_that_electron_it_is_a": "singlet"}}, "breaking": {"a_threshold_is": "The least energy that an electron has to bring, for two parts at rest in their lowest forms. An ion can appear later than that, since no barrier or rate of breaking is calculated, and attachment happens only at the molecule's resonances, which aren't calculated either. A negative threshold means that the step gives out energy. To break a bond into neutrals or an ion pair, an electron usually has to excite the molecule first, which can take several eV more than the energy given. Only the breaks that are listed were calculated, and another, such as one within a ligand or the loss of H2 or HX, may need less.", "breaks": [{"parts": [{"species": "Co(CO)4", "name": "tetracarbonylcobalt", "spins": {"Co(CO)4": "doublet", "Co(CO)4⁺": "triplet", "Co(CO)4⁻": "singlet"}, "in_ωB97M-V_eV": {"adiabatic ionisation energy": 7.02, "adiabatic electron affinity": 2.27}}], "thresholds": [{"bond dissociation energy at 0 K": "Co2(CO)8 → Co(CO)4 + Co(CO)4", "eV": {"ωB97M-V": 0.58, "PBE0-D3(BJ)": 0.85, "r²SCAN-D4": 1.33, "B2GP-PLYP-D3(BJ)": 4.15}, "agreement": "They agree on its sign, and span 3.57 eV (616% of ωB97M-V's).", "of_which_eV": {"zero-point": -0.13, "spin–orbit": 0.0}}, {"dissociative ionisation": "e⁻ + Co2(CO)8 → Co(CO)4⁺ + Co(CO)4 + 2 e⁻", "eV": {"ωB97M-V": 7.6, "PBE0-D3(BJ)": 8.26, "r²SCAN-D4": 9.43, "B2GP-PLYP-D3(BJ)": 11.78}, "agreement": "They agree on its sign, and span 4.18 eV (55% of ωB97M-V's).", "of_which_eV": {"zero-point": -0.16, "spin–orbit": 0.0}, "dissociation_energy_of_Co2(CO)8⁺_into_these_in_ωB97M-V_eV": 0.65}, {"dissociative attachment": "e⁻ + Co2(CO)8 → Co(CO)4⁻ + Co(CO)4", "eV": {"ωB97M-V": -1.69, "PBE0-D3(BJ)": -1.69, "r²SCAN-D4": -1.72, "B2GP-PLYP-D3(BJ)": -2.17}, "agreement": "They agree on its sign, and span 0.48 eV (28% of ωB97M-V's).", "of_which_eV": {"zero-point": -0.09, "spin–orbit": 0.0}, "dissociation_energy_of_Co2(CO)8⁻_into_these_in_ωB97M-V_eV": 0.32}, {"ion pair": "e⁻ + Co2(CO)8 → Co(CO)4⁺ + Co(CO)4⁻ + e⁻", "eV": {"ωB97M-V": 5.32, "PBE0-D3(BJ)": 5.73, "r²SCAN-D4": 6.38, "B2GP-PLYP-D3(BJ)": 5.46}, "agreement": "They agree on its sign, and span 1.06 eV (20% of ωB97M-V's).", "of_which_eV": {"zero-point": -0.13, "spin–orbit": 0.0}}]}]}, "structures": [{"species": "Co2(CO)8", "spin": "singlet", "in_ωB97X-D3(BJ)": {"parts": [{"part": "Co", "count": 1, "Hirshfeld_charge_e": -0.07}, {"part": "Co", "count": 1, "distances_Å": {"Co–Co": 2.528}, "Hirshfeld_charge_e": -0.07}, {"part": "CO", "count": 4, "distances_Å": {"Co–C": [1.786, 2.74]}, "Hirshfeld_charge_e": 0.01}, {"part": "CO", "count": 4, "distances_Å": {"Co–C": [1.811, 3.838]}, "Hirshfeld_charge_e": 0.02}], "zero_point_energy_eV": 1.866, "atoms_Å": "Co 0.000 0.000 0.000; C -1.213 0.146 1.302; O -2.021 0.173 2.111; C -1.159 -0.081 -1.389; O -1.880 -0.177 -2.264; C 0.650 -1.624 0.467; O 1.033 -2.664 0.725; C 1.423 0.555 -0.924; O 2.326 0.846 -1.562; Co 0.647 2.153 1.157; C -0.500 2.691 -0.101; O -1.224 3.109 -0.880; C -0.239 2.837 2.580; O -0.765 3.305 3.474; C 2.051 3.176 0.648; O 2.925 3.848 0.362; C 1.579 0.914 2.043; O 2.206 0.179 2.655"}}, {"species": "Co2(CO)8⁺", "spin": "doublet", "⟨S²⟩_in_ωB97M-V": 0.91, "starts_relaxed": {"by the learned potential": 20, "by DFT": 3}, "in_ωB97X-D3(BJ)": {"parts": [{"part": "Co", "count": 1, "Hirshfeld_charge_e": 0.03, "Hirshfeld_spin": 1.18}, {"part": "Co", "count": 1, "distances_Å": {"Co–Co": 2.499}, "Hirshfeld_charge_e": -0.04, "Hirshfeld_spin": -0.12}, {"part": "CO", "count": 1, "distances_Å": {"Co–C": [1.884, 3.101]}, "Hirshfeld_charge_e": 0.14, "Hirshfeld_spin": 0.0}, {"part": "CO", "count": 1, "distances_Å": {"Co–C": [1.837, 2.354]}, "Hirshfeld_charge_e": 0.04, "Hirshfeld_spin": -0.05}, {"part": "CO", "count": 2, "distances_Å": {"Co–C": [1.929, 4.02]}, "Hirshfeld_charge_e": 0.16, "Hirshfeld_spin": 0.01}, {"part": "CO", "count": 1, "distances_Å": {"Co–C": [1.816, 2.885]}, "Hirshfeld_charge_e": 0.12, "Hirshfeld_spin": -0.01}, {"part": "CO", "count": 1, "distances_Å": {"Co–C": [1.815, 2.866]}, "Hirshfeld_charge_e": 0.12, "Hirshfeld_spin": -0.01}, {"part": "CO", "count": 1, "distances_Å": {"Co–C": [1.862, 4.03]}, "Hirshfeld_charge_e": 0.13, "Hirshfeld_spin": -0.01}, {"part": "CO", "count": 1, "distances_Å": {"Co–C": [1.855, 3.664]}, "Hirshfeld_charge_e": 0.12, "Hirshfeld_spin": -0.01}], "zero_point_energy_eV": 1.824, "atoms_Å": "Co 0.000 0.000 0.000; C -1.145 -0.939 1.164; O -1.829 -1.502 1.862; C 0.486 0.624 -1.659; O 1.068 1.148 -2.490; C 0.197 1.656 0.971; O 0.290 2.634 1.518; C 1.698 -0.769 0.499; O 2.685 -1.239 0.766; Co -1.524 -0.579 -1.893; C -2.322 0.978 -1.405; O -2.823 1.945 -1.098; C -0.459 -2.048 -1.952; O 0.200 -2.967 -1.983; C -1.520 -0.246 -3.725; O -1.549 -0.064 -4.838; C -3.001 -1.581 -1.386; O -3.913 -2.191 -1.117"}}, {"species": "Co2(CO)8⁻", "spin": "doublet", "⟨S²⟩_in_ωB97M-V": 0.9, "starts_relaxed": {"by the learned potential": 20, "by DFT": 3}, "in_ωB97X-D3(BJ)": {"parts": [{"part": "Co", "count": 1, "Hirshfeld_charge_e": -0.1, "Hirshfeld_spin": 0.62}, {"part": "Co", "count": 1, "distances_Å": {"Co–Co": 3.046}, "Hirshfeld_charge_e": -0.1, "Hirshfeld_spin": 0.62}, {"part": "CO", "count": 2, "distances_Å": {"Co–C": [1.822, 2.978]}, "Hirshfeld_charge_e": -0.09, "Hirshfeld_spin": -0.03}, {"part": "CO", "count": 2, "distances_Å": {"Co–C": [1.782, 4.31]}, "Hirshfeld_charge_e": -0.11, "Hirshfeld_spin": -0.03}, {"part": "CO", "count": 2, "distances_Å": {"Co–C": [1.821, 2.962]}, "Hirshfeld_charge_e": -0.09, "Hirshfeld_spin": -0.03}, {"part": "CO", "count": 1, "distances_Å": {"Co–C": [1.783, 4.343]}, "Hirshfeld_charge_e": -0.11, "Hirshfeld_spin": -0.03}, {"part": "CO", "count": 1, "distances_Å": {"Co–C": [1.782, 4.27]}, "Hirshfeld_charge_e": -0.11, "Hirshfeld_spin": -0.03}], "zero_point_energy_eV": 1.766, "atoms_Å": "Co 0.000 0.000 0.000; C -1.159 0.306 1.372; O -1.954 0.377 2.201; C -1.128 -0.117 -1.375; O -1.853 -0.230 -2.263; C 0.662 -1.592 0.452; O 1.072 -2.635 0.717; C 1.446 0.759 -0.807; O 2.357 1.115 -1.413; Co 0.737 2.602 1.401; C -0.474 2.936 0.082; O -1.228 3.289 -0.712; C -0.103 3.316 2.801; O -0.626 3.806 3.703; C 2.115 3.604 0.878; O 2.999 4.274 0.570; C 1.591 1.203 2.198; O 2.191 0.422 2.792"}}], "notes_on_the_results": {"doubts": ["ωB97M-V lies 0.67 eV outside the other functionals' range for e⁻ + Co2(CO)8 → Co(CO)4⁺ + Co(CO)4 + 2 e⁻ (and over 0.3 eV for the adiabatic ionisation energy), so the main value is unsure. In smaller compounds of transition metals where it did so, CCSD(T) usually lay towards the others.", "The double hybrid lies 2.82 eV outside the other functionals' range for Co2(CO)8 → Co(CO)4 + Co(CO)4 (and over 0.6 eV for the vertical ionisation energy, the vertical electron affinity, the adiabatic electron affinity, the adiabatic ionisation energy and 1 more threshold). Either side may be wrong, as where one determinant describes a species badly.", "In ωB97M-V, Co2(CO)8⁺ is a mixture of spins (⟨S²⟩ is 0.91, against 0.75 for a pure doublet), and no energy is corrected for that.", "In ωB97M-V, Co2(CO)8⁻ is a mixture of spins (⟨S²⟩ is 0.90, against 0.75 for a pure doublet), and no energy is corrected for that.", "In the reference determinant of B2GP-PLYP-D3(BJ), Co(CO)4 is a mixture of spins (⟨S²⟩ is 1.35, against 0.75 for a pure doublet), which makes B2GP-PLYP-D3(BJ) less sure.", "The methods disagree on the spin of Co(CO)4⁺: the singlet is lower in B2GP-PLYP-D3(BJ), by up to 0.09 eV. The relaxed Co(CO)4⁺ is taken as the triplet in every method.", "In the reference determinant of B2GP-PLYP-D3(BJ), Co2(CO)8⁺ at the neutral's structure is a mixture of spins (⟨S²⟩ is 1.26, against 0.75 for a pure doublet), which makes B2GP-PLYP-D3(BJ) less sure.", "In the reference determinant of B2GP-PLYP-D3(BJ), Co2(CO)8⁻ at the neutral's structure is a mixture of spins (⟨S²⟩ is 2.42, against 0.75 for a pure doublet), which makes B2GP-PLYP-D3(BJ) less sure.", "In ωB97M-V, Co2(CO)8 at the anion's structure is a mixture of spins (⟨S²⟩ is 0.48, against 0.00 for a pure singlet), and no energy is corrected for that.", "In B2GP-PLYP-D3(BJ) the adiabatic ionisation energy is above the vertical one, by up to 0.64 eV in electronic energy, which a method's own lowest structures and states couldn't give. These are single points on ωB97X-D3(BJ)'s, so at least one of the two values is poor there."]}, "run_times": ["ωB97X-D3(BJ) relaxations of a neutral species, with its vibrations, and its single points in four functionals and with spin–orbit coupling, and its ions at that structure, its Hartree–Fock orbitals and its dipole in small fields, in PySCF (18 atoms): 3,371 s on 16 vCPUs (AMD EPYC).", "search over the ions' shapes, conformers and spins, with the learned potential OrbMol-v2, 2 runs (9 to 18 atoms): 36 to 102 s each on 4 vCPUs (AMD EPYC).", "ωB97X-D3(BJ) relaxations of a cation, with its vibrations, and its single points in four functionals and with spin–orbit coupling, in PySCF (18 atoms): 8,260 s on 16 vCPUs (AMD EPYC).", "ωB97X-D3(BJ) relaxations of an anion, with its vibrations, and its single points in four functionals and with spin–orbit coupling, in PySCF (18 atoms): 10,240 s on 16 vCPUs (AMD EPYC).", "ωB97X-D3(BJ) relaxations of a neutral species, with its vibrations, and its single points in four functionals and with spin–orbit coupling, and its ions at that structure, its Hartree–Fock orbitals and its dipole in small fields, in PySCF (9 atoms): 2,097 s on 8 vCPUs (AMD EPYC).", "ωB97X-D3(BJ) relaxations of a cation, with its vibrations, and its single points in four functionals and with spin–orbit coupling, in PySCF (9 atoms): 1,910 s on 8 vCPUs (Intel Xeon).", "ωB97X-D3(BJ) relaxations of an anion, with its vibrations, and its single points in four functionals and with spin–orbit coupling, in PySCF (9 atoms): 1,157 s on 8 vCPUs (Intel Xeon).", "a repeat of two charges' ωB97M-V single points, for the orbital between them, in PySCF (18 atoms): 1,102 s on 16 vCPUs (Intel Xeon)."]}